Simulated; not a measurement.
{"formula": "Ca2Rh4PtSb3", "space_group": "P-4m2", "property": "optical response and colour of a metal", "method": {"name": "r²SCAN", "program": "dft", "known_error": "In our tests on 21 metals, its reflectance near 633 nm missed the measured one by 4 percentage points in the median, but by 19 to 28 in copper, TiN and AuAl₂, and in an earlier test by 38 in VN."}, "notes": ["The spectrum is that of independent particles, without local fields or spin–orbit coupling. The free electrons' damping isn't calculated, but taken as 0.1 eV. The transitions between bands are smeared by 0.1 eV, and their lifetimes, which would smooth peaks and dips, are left out.", "A reflectance is a flat surface's at normal incidence, and the colour is that of its mirror reflection in daylight. They and ε are means over polarisations. The film is free-standing and has that mean ε, and the sunlight is AM1.5G. The sphere is far smaller than the wavelength, and a value for a range is a mean over photon energy.", "The lowest plasmon is taken as the first energy at which ε₁ rises through zero with an ε₂ under 2, or under 5 if that zero is sharp. The strongest peak of energy loss can lie far higher. Over 8 eV ε₁ often grazes zero, so the plasmon can be many eV wide, and another zero could have counted. Its energy hasn't been tested against measurement."], "values": {"unscreened_plasma_energy_of_free_electrons_eV": 3.2, "least_unscreened_plasma_energy_over_polarisations_eV": 2.58, "polarisation_of_plasmon_and_onset": "across c", "lowest_plasmon_eV": 13.99, "interband_onset_eV": null, "reflectance_percent": {"450 nm": 49, "550 nm": 51, "633 nm": 56, "650 nm": 58}, "permittivity_at_633_nm": {"ε1": -5.3, "ε2": 15}, "interband_ε2": {"0.5 eV": 53, "0.75 eV": 39, "1 eV": 25, "1.25 eV": 26, "1.5 eV": 25, "2 eV": 14, "3 eV": 8.6, "5 eV": 6.5}, "plasmonic_quality_−ε1/ε2_at_633_nm": 0.35, "colour_CIELAB": {"L*": 77, "a*": 1, "b*": 3, "C*": 3}, "sunlight_absorbed_by_an_opaque_piece_percent": 43, "daylight_through_a_10_nm_film_percent": 31, "width_of_hyperbolic_range_eV": 0.0, "absorption_of_a_small_sphere_in_water_um2_per_um3": {"400 to 700 nm": 22, "700 to 1350 nm": 6.1}, "mean_interband_ε2_from_800_to_2500_nm": 31}, "structure": {"cell": {"a": 4.309, "c": 10.961}, "sites": [["Ca", "2g", 0, 0.5, 0.2615], ["Rh", "1a", 0, 0, 0], ["Rh", "1b", 0.5, 0.5, 0], ["Rh", "2g", 0, 0.5, 0.6358], ["Pt", "1c", 0.5, 0.5, 0.5], ["Sb", "1d", 0, 0, 0.5], ["Sb", "2g", 0, 0.5, 0.8658]], "relaxed_in": "r²SCAN", "starting_structure": "a calculated one from the Alexandria database"}, "ground_state": {"method": "r²SCAN", "program": "dft", "energy_above_hull_meV_per_atom": 95, "magnetic_order": "none"}, "notes_on_the_results": {"notes": ["The free electrons' plasma energy is 3.20 eV (3.5 across c and 2.6 along c). The plasmon is given for light polarised across c, where the crystal conducts best. That polarisation's ε₁ first rises through zero at 1.58 eV, but with an ε₂ of 18 that is too damped to count as a plasmon. The lowest zero that is sharp, or has little loss, is the plasmon at 13.99 eV.", "For light polarised across c, the ε₂ of the transitions between bands is already over 1 at 0.3 eV, the lowest energy that is looked at, so no onset is given. A clear window, in which it stays under 1 just above the plasmon, is looked for only where the plasmon lies under 5 eV.", "At 633 nm, by axis, ε is −2.5 + 14i across c and −11 + 18i along c. Depending on the polarisation, it reflects 52% across c and 66% along c, a contrast of 14 points.", "The absorption of a small sphere of it in water has no strong, clear peak between 0.5 and 5 eV, but rises to 57 μm² per μm³ by 5 eV. The sphere's plasmon needs ε₁ near −3.5 and a small ε₂.", "From 5.23 eV to 6.31 eV, ε₁ is negative for one polarisation and positive for another, and that is the widest of several such stretches. But to count as hyperbolic it has to be larger in size than ε₂ in both, and no such range is 0.05 eV wide. Within that stretch it comes nearest at 5.62 eV, where ε is 1.4 + 5.9i across c and −1.6 + 6.6i along c."]}, "run_times": {"this_property": ["r²SCAN single point with independent-particle optics (10 atoms, 294 k-points, 147-point k-mesh for the optics, 173 bands, k·p interpolation between the k-points): 2.8 min on 4 vCPUs (Intel Xeon)."]}}